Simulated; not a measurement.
{"formula": "Tb3GaO6", "space_group": "Cmc2_1", "property": "surface energy and band edges", "of": {"face": "(0 1 0)", "terminations": ["2 O, with O at 0.26 Å and 3 Tb at 0.99 Å beneath it as cut", "2 O, with O at 0.26 Å and 3 Tb at 0.99 Å beneath it as cut"]}, "method": {"name": "r²SCAN on a slab", "program": "our DFT code"}, "notes": ["The cut breaks 24.9 Tb–O (2.25 to 2.53 Å) bonds per nm², for the two new faces together.", "The slab's two sides end in the same planes, but their atoms may lie differently, so its energy and stress are their means, and any pair of numbers has one for each.", "The slab is bare and stoichiometric. A learned potential (PET-OMat) chose its cut and starting positions, from which r²SCAN relaxed it.", "The remaining notes are on the crystal's structure and ground state.", "Tb is calculated as trivalent, with its 4f electrons held in the core, so their moment and levels are left out. Its PAW file is pslibrary's, regenerated with an added f projector that was set by agreement with VASP.", "Tb's filled 4f level can really lie above the anions' bands, and narrow the gap greatly.", "The gap in r²SCAN is usually too narrow, unless a real 4f level lies inside it."], "caution": "Some of these results are doubtful; see the notes after them.", "values": {"mean_surface_energy_J_per_m2": null, "ionisation_energy_eV": null, "electron_affinity_eV": null}, "structure": {"cell": {"a": 8.885, "b": 11.135, "c": 5.429}, "sites": [["Tb", "4a", 0, 0.1026, 0], ["Tb", "8b", 0.1929, 0.3946, 0.0473], ["Ga", "4a", 0, 0.3071, 0.5786], ["O", "4a", 0, 0.2841, 0.2439], ["O", "4a", 0, 0.4606, 0.7187], ["O", "8b", 0.1573, 0.237, 0.7549], ["O", "8b", 0.1601, 0.0158, 0.2747]], "relaxed_in": "r²SCAN", "starting_structure": "a measured one from the Crystallography Open Database", "slab": {"atoms": 80, "thickness_A": 11.1, "surface_cell": {"a": 8.88, "b": 10.86, "gamma": 90.0}}}, "ground_state": {"method": "r²SCAN", "program": "our DFT code", "energy_above_hull_meV_per_atom": 0, "magnetic_order_without_4f_moments": "none"}, "notes_on_the_results": {"notes": ["More than 3.5 Å below the face, neighbouring atoms move 0.7 Å against each other as the slab relaxes, so it may no longer be a piece of this crystal. So its figures are unreliable, and none is given as a value."], "on_the_method": {"known_error": "None applies, since it gives no value."}}, "run_times": {"this_property": ["The learned potential PET-OMat, first guess at the structure, which DFT may not use (20 atoms): 9 s on 4 vCPUs (Intel Xeon).", "The learned potential PET-OMat, screening and relaxations of candidate slabs, 4 runs (at most 128 atoms): from 80 s (1 face) to 8.0 min (13 faces) on 16 vCPUs, summing to 17 min.", "Our DFT code, r²SCAN relaxation in a fixed cell (40 atoms, 9 k-points, cell with vacuum, 5 steps): 52 s on 4 vCPUs (Intel Xeon 6975P-C).", "Our DFT code, r²SCAN relaxation in a fixed cell, 7 runs (cell with vacuum): from 18 s (40 atoms, 6 k-points, 6 steps) to 18 min (200 atoms, 15 k-points, 6 steps) on 16 vCPUs, summing to 32 min.", "Our DFT code, r²SCAN single point, 9 runs: from 13 s (20 atoms, 60 k-points) to 69 s (40 atoms, 12 k-points, cell with vacuum) on 4 vCPUs, summing to 4.5 min.", "Our DFT code, r²SCAN single point, 14 runs: from 14 s (40 atoms, 36 k-points) to 16 min (200 atoms, 28 k-points, cell with vacuum) on 16 vCPUs (AMD EPYC), summing to 61 min.", "Our DFT code, r²SCAN single point with band energies, 3 runs (cell with vacuum): from 54 s (60 atoms, 12 k-points, bands at 22 k-points) to 20 min (200 atoms, 28 k-points, bands at 17 k-points) on 16 vCPUs (AMD EPYC), summing to 22 min.", "Our DFT code, r²SCAN single point with band energies (20 atoms, 36 k-points, bands at 1 k-point): 14 s on 4 vCPUs (AMD EPYC).", "Our DFT code, HSE06 single point with band energies (20 atoms, 36 k-points, bands at 1 k-point): 1.7 min on 16 vCPUs (AMD EPYC).", "Our DFT code, HSE06 single point, 2 runs (40 atoms, 6 k-points, cell with vacuum): 9.1 to 9.2 min each on 16 vCPUs.", "Our DFT code, HSE06 single point (120 atoms, 6 k-points, cell with vacuum): 4.5 h on 32 vCPUs (Intel Xeon).", "Together these used 185 vCPU-hours.", "These runs were for 6 cuts of its faces together."]}}